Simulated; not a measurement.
{"formula": "Sr3MnSn2O9", "space_group": "P-3m1", "property": "surface energy and band edges", "of": {"face": "(1 0 -1 2)", "termination": "half a plane of O, with Sr3MnSn2O3 at 1.40 Å beneath it as cut"}, "method": {"name": "r²SCAN+U (U = 1.7 eV on Mn) on a slab, with HSE06 for the band edges that are marked so", "program": "dft", "known_error": "Magnets with a gap are untested, and on ten faces of other crystals ionisation energies were on average 0.8 eV too low in r²SCAN and 0.4 eV off in HSE06, and up to 1.7 and 1.1 too low. No slab in those tests had a U."}, "notes": ["The slab was started in the crystal's magnetic order, and no other was tried at the face.", "The band edges are the crystal's own, and leave out the face's states in the gap.", "The moments are sizes, for each element's outermost atoms, however deep those lie. Each is within a sphere whose radius is about 0.4 of its atom's shortest bond, so a change in that bond at the face changes the value by that alone.", "The cut leaves half of one plane on each side, and a face that ends in a whole plane can have very different values.", "The cut breaks 26.9 Sr–O (2.77 to 2.84 Å), 6.0 Sn–O (2.01 to 2.04 Å) and 3.0 Mn–O (1.91 Å) bonds per nm², for the two new faces together.", "With a U, the d or f electrons at a face may have several states, and no other was sought.", "The slab is bare and stoichiometric. A learned potential (PET-OMat) chose its cut and starting positions, from which r²SCAN+U relaxed it, with its middle held. A reconstruction may have been missed.", "The values leave out spin–orbit coupling.", "The remaining notes are on the crystal's structure and ground state.", "In our tests on oxides, the gap in r²SCAN with a U missed measured ones by 0.5 eV on average, and was about as often too wide as too narrow.", "r²SCAN+U can choose the wrong magnetic order, or give one to a crystal that really has none."], "caution": "Some of these results are doubtful; see the notes after them.", "structure": {"cell": {"a": 5.617, "c": 6.883}, "sites": [["Sr", "1a", 0, 0, 0], ["Sr", "2d", "1/3", "2/3", 0.3381], ["Mn", "1b", 0, 0, 0.5], ["Sn", "2d", "1/3", "2/3", 0.8263], ["O", "3e", 0.5, 0, 0], ["O", "6i", 0.1606, 0.8394, 0.6588]], "relaxed_in": "r²SCAN+U (U = 1.7 eV on Mn)", "starting_structure": "a calculated one from the Alexandria database", "slab": {"atoms": 90, "thickness_A": 16.9, "surface_cell": {"a": 5.62, "b": 11.92, "gamma": 90.0}}}, "values": {"surface_energy_J_per_m2": 1.38, "ionisation_energy_eV": 6.73, "electron_affinity_eV": 5.2, "ionisation_energy_hse06_eV": 7.48, "electron_affinity_hse06_eV": 4.9, "gap_at_face_eV": 1.28, "filled_surface_states_above_valence_top_eV": 0.25, "tensile_surface_stress_averaged_over_directions_N_per_m": 0.7, "outer_atoms_move_out_from_slab_middle_A": {"O": {"least": -0.4, "greatest": -0.28}}, "moment_within_spheres_of_topmost_atoms_μB": {"Mn": 2.42}, "their_moment_within_spheres_in_the_crystal_μB": {"Mn": 2.6}}, "ground_state": {"method": "r²SCAN+U", "program": "dft", "energy_above_hull_meV_per_atom": 42, "magnetic_order": "antiferromagnetic"}, "notes_on_the_results": {"notes": ["Relaxed in a learned potential, the crystal itself gains a little by distorting, which may have lowered this surface energy by up to 0.11 J/m²."]}, "run_times": {"this_property": ["The learned potential PET-OMat, first guess at the structure, which DFT may not use (30 atoms): 8 s on 4 vCPUs (AMD EPYC).", "The learned potential PET-OMat, screening and relaxations of candidate slabs, 4 runs: from 98 s (at most 96 atoms, 1 face) to 5.5 min (at most 200 atoms, 4 faces) on 16 vCPUs, summing to 15 min.", "r²SCAN+U single point, 16 runs (spin-polarised): from 12 s (30 atoms, 40 k-points) to 16 min (150 atoms, 12 k-points, cell with vacuum) on 16 vCPUs, summing to 49 min.", "r²SCAN+U single point (150 atoms, 35 k-points, spin-polarised, cell with vacuum): 14 min on 32 vCPUs (AMD EPYC).", "r²SCAN+U relaxation in a fixed cell, 6 runs (spin-polarised, cell with vacuum): from 81 s (90 atoms, 4 k-points, 6 steps) to 12 min (150 atoms, 6 k-points, 10 steps) on 16 vCPUs (Intel Xeon), summing to 29 min.", "r²SCAN+U single point with band energies, 3 runs (spin-polarised, cell with vacuum): from 7.8 min (90 atoms, 8 k-points, bands at 22 k-points) to 18 min (150 atoms, 12 k-points, bands at 17 k-points) on 16 vCPUs (Intel Xeon), summing to 36 min.", "r²SCAN+U single point with band energies (30 atoms, 18 k-points, bands at 1 k-point, spin-polarised): 34 s on 4 vCPUs (Intel Xeon).", "HSE06 single point with band energies (30 atoms, 18 k-points, bands at 4 k-points, spin-polarised): 53 s on 16 vCPUs (AMD EPYC).", "HSE06 single point, 3 runs (spin-polarised, cell with vacuum): from 4.0 min (60 atoms, 6 k-points) to 13 min (90 atoms, 4 k-points) on 16 vCPUs, summing to 22 min.", "Together these used 48 vCPU-hours.", "These runs were for 3 cuts of its faces together."]}}